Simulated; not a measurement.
{"formula": "LaRu2Zn3", "space_group": "P6/mmm", "property": "Mössbauer parameters", "of": {"nucleus": "99Ru"}, "method": {"name": "r²SCAN", "program": "dft", "known_error": "In our tests its isomer shifts missed 11 measured ones by 0.06 mm/s on average, of a range of 1.9."}, "notes": ["The parameters are for atoms at rest. Velocities are for the γ ray of 89.4 keV. The coupling is eQVzz, for the excited level's tabulated quadrupole moment Q of +231 mb (Stone, IAEA, INDC(NDS)-0833, 2021).", "The isomer shift is against Ru metal, from the density at the nucleus by a straight line that is fitted to the measured shifts of 11 sites. Four of those are complex ions, which we calculated in salts of our own choice. We haven't compared this nucleus's calculated couplings with measured ones."], "values": {"sites": {"Ru": {"isomer_shift_mm_per_s": -0.43, "quadrupole_coupling_mm_per_s": -0.42, "Vzz_1e21_V_per_m2": -5.37, "asymmetry": 0, "Vzz_axis": "along c"}}}, "structure": {"cell": {"a": 5.273, "c": 4.264}, "sites": [["La", "1a", 0, 0, 0], ["Ru", "2c", "1/3", "2/3", 0], ["Zn", "3g", 0.5, 0, 0.5]], "relaxed_in": "r²SCAN", "starting_structure": "a calculated one from the Alexandria database"}, "ground_state": {"method": "r²SCAN", "program": "dft", "energy_above_hull_meV_per_atom": 90, "magnetic_order": "none"}, "notes_on_the_results": {"notes": ["By Löwdin's projections, Ru's d orbitals hold 7.76 electrons, and dxy + dx²−y² − (dxz + dyz)/2 − dz² is −0.14, with z along the axis of Vzz. These counts move charge from anions to cations, so they compare only between sites with like neighbours, and to about 0.03 electron. A positive imbalance makes Vzz more positive, but uneven p orbitals, which aren't counted, often outweigh it."]}, "run_times": {"this_property": ["r²SCAN single point with electric field gradients (6 atoms, 4,864 k-points): 9 s on 16 vCPUs (AMD EPYC).", "r²SCAN single point with electric field gradients (6 atoms, 2,160 k-points): 21 s on 4 vCPUs (AMD EPYC).", "r²SCAN single point (6 atoms, 1,200 k-points): 17 s on 4 vCPUs (AMD EPYC).", "Together these used 4.9 vCPU-minutes."]}}